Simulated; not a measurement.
{"material": "amorphous Si₇₉Al₁₁Zn₁₀ oxide", "nominal_atomic_percent": {"Al": 3.87, "O": 64.85, "Si": 27.77, "Zn": 3.51}, "how_its_cells_were_made": "The learned potential PET-MAD-S 1.6 cooled 6 melts of about 101 atoms (starting temperature 3900 to 4500 K) at 85 to 99 K/ps, with its pressure corrected to DFT's, to 45% of their starting temperature, and then to 300 K in a few ps. VASP, in r²SCAN+rVV10 without spin, then relaxed each glass's atoms and volume at 0 K. Springs kept the hot anions from pairing. So fast a quench leaves more disorder than a real glass has, and the composition may really crystallise or unmix.", "cell": "Number 6 of 6. One cell's values scatter about the glass's.", "atoms_in_the_cell": {"Al": 4, "O": 65, "Si": 28, "Zn": 3}, "structure": {"method": "A learned potential's quench, last relaxed in r²SCAN+rVV10 by our DFT code.", "cubic_cell_side_angstrom": 11.191, "positions_angstrom": {"Al": [[6.54, 8.07, 9.88], [0.85, 6.28, 4.9], [10.87, 3.12, 1.09], [5.24, 1.88, 10.99]], "O": [[1.77, 5.92, 8.25], [3.11, 10.43, 8.7], [11.04, 4.97, 5.38], [4.01, 9.97, 2.51], [5.62, 0.62, 6.69], [7.27, 2.53, 2.62], [8.65, 4.45, 9.1], [2.92, 3.7, 3.52], [5.62, 2.95, 6.83], [11.04, 10.31, 5.56], [9.28, 3.31, 4.16], [4.22, 5.4, 7.56], [2.22, 3.8, 9.67], [0.03, 7.78, 4.79], [1.63, 5.86, 3.38], [7.47, 7.96, 8.45], [5.1, 1.64, 9.26], [2.05, 3.53, 7.04], [6.65, 6.95, 2.01], [2.31, 8.55, 10.17], [9.02, 6.3, 7.14], [9.9, 7.18, 9.38], [6.79, 6.38, 10.64], [9.27, 2.46, 1.08], [3.12, 1.24, 2.67], [3.95, 2.93, 0.21], [7.84, 4.73, 1.11], [11.17, 0.47, 1.38], [4.81, 2.06, 4.41], [7.41, 8.98, 11.06], [3.44, 6.76, 0.46], [1.96, 8.54, 1.67], [0.58, 7.04, 0.11], [9.34, 0.84, 3.43], [10.64, 4.19, 10.92], [3.38, 7.95, 7.79], [9.17, 6.87, 0.73], [9.7, 0.21, 7.57], [8.58, 11.06, 9.96], [0.34, 3.58, 2.62], [7.36, 1.68, 5.02], [0.87, 0.26, 9.97], [1.93, 9.43, 4.1], [9.81, 2.12, 9.42], [1.54, 1.06, 7.58], [11.1, 4.11, 8.35], [11.1, 2.39, 5.91], [3.88, 7.58, 3.33], [10.11, 9.15, 11.02], [2.34, 1.7, 5.17], [2.14, 4.57, 1.1], [8.73, 10.65, 1.4], [4.96, 8.72, 9.72], [2.59, 11.14, 0.61], [6.78, 2.82, 11.13], [2.44, 6.42, 5.81], [8.95, 3.74, 6.59], [5.24, 5.02, 5.17], [9.6, 8.8, 7.2], [0.63, 9.83, 7.99], [6.75, 5.02, 7.58], [7.54, 1.59, 8.26], [1.27, 2.29, 0.37], [10.65, 9.76, 3.07], [5.14, 0.58, 0.92]], "Si": [[2.92, 8.84, 2.95], [7.64, 6.37, 0.92], [10.09, 3.7, 9.53], [9.98, 11.02, 2.34], [7.82, 3.11, 1.22], [10.16, 3.65, 5.48], [1.7, 4.44, 2.66], [8.67, 9.94, 11.14], [2.48, 3.44, 0.01], [5.86, 1.77, 5.54], [1.17, 0.62, 0.3], [8.37, 4.9, 7.51], [8.34, 2.06, 3.77], [3.8, 0.14, 1.68], [5.97, 1.58, 7.97], [1.5, 4.34, 8.35], [8.99, 7.62, 8.09], [1.59, 10.98, 8.58], [3.26, 2.18, 3.94], [10.52, 10.09, 7.06], [3.5, 8.89, 9.13], [2.11, 7.64, 0.32], [2.98, 6.48, 7.34], [1.43, 2.16, 6.42], [8.93, 0.91, 8.8], [10.28, 7.53, 10.92], [5.41, 4.71, 6.7], [0.32, 9.28, 4.38]], "Zn": [[4.85, 7.08, 1.62], [3.8, 6.01, 4.4], [6.97, 4.54, 10.17]]}}, "density": {"method": "The volume that VASP's r²SCAN+rVV10 gave after the learned potential's quench.", "known_error": "It was 4% from the measured density (root mean square) in 45 oxide glasses and dense films.", "g_per_cm3": 2.52}, "thermal_conductivity": {"method": "Calculated by the harmonic theory of Allen and Feldman, in r²SCAN+rVV10 without spin, by our plane-wave PAW DFT code. That relaxed the cell's atoms again at its volume, to 0.003 eV/Å, and found its force constants by perturbation theory, at 500 eV and Γ. They were interpolated to 4×4×4 wavevectors, with the long-ranged forces of the Born charges. A mode's diffusivity sums its couplings to the others by the heat flux, and we gave that sum's delta function a Gaussian's standard deviation of 1.5 meV, which is four spacings of the lower half of the modes. The modes have Bose–Einstein statistics, and the structure is frozen at every temperature. Anharmonicity, the long free paths of sound waves, any electrons' heat and a film's interfaces are left out.", "known_error": "It usually reads low, and it failed its check on films. For about 55 bulk oxide glasses at room temperature, it gave a median 0.8 of the measured value, and 0.65 to 1.1 for eight in ten. About a quarter of those were measured as diffusivities, which we multiplied by our own heat capacities. For 19 oxide and nitride films the median was 0.8 too, but that range was 0.5 to 1.6, and it predicted the changes between one laboratory's films no better than assuming none. In–Zn and In–Ga–Zn oxides read 0.45 to 0.75, and no oxide of Hf or Zr could be checked. Other temperatures are nearly unchecked, and the cold values can be much lower still, as Si₃N₄'s was at 100 K.", "cautions": ["Some of these results are doubtful; see the notes after them."], "at_300_k_w_per_m_k": 0.944, "along_x_y_and_z_at_300_k_w_per_m_k": [0.923, 0.887, 1.02], "by_temperature_w_per_m_k": {"100 K": 0.471, "150 K": 0.658, "200 K": 0.785, "250 K": 0.876, "300 K": 0.944, "400 K": 1.04, "500 K": 1.09, "600 K": 1.13}, "notes_on_the_results": {"cautions": ["In this cell, some interpolated modes away from Γ are imaginary, and are left out."]}}, "dielectric_response": {"method": "Perturbation theory in r²SCAN+rVV10 by our DFT code, on a shifted 2×2×2 mesh, with the ions' part from the harmonic modes at Γ. One soft mode can dominate that part in a cell.", "known_error": "These weren't themselves checked against measurements. In 356 oxide cells both constants were a median 2% above those of a method in VASP, whose static constant erred by about 25% against measured oxides. That one was 1.6 to 1.8 times too high for five of nine films with much La or Zr, and only 0.4 to 0.6 of the four highest measured constants, those of Nb₂O₅, SrTa₂O₆, LaLuO₃ and a bismuth borate.", "electronic_dielectric_constant": 2.31, "static_dielectric_constant": 4.6, "mean_born_charges_e": {"Al": 2.67, "O": -1.64, "Si": 3.22, "Zn": 1.92}}, "run_times": ["r²SCAN+rVV10 relaxation, perturbation theory with a field and Allen–Feldman sums in our DFT code (100 atoms): 452 s on 16 vCPUs (AMD EPYC)."]}